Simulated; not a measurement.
{"formula": "Ba3Sr2Ca7", "space_group": "P2/m", "property": "orbital make-up of the electronic states", "method": {"name": "r²SCAN, with Löwdin's projections of the states", "program": "our DFT code", "known_error": "In our tests on 61 crystals, our DFT code and VASP agreed within 0.05 eV on a centre and 1 point on a share nine times in ten, but another choice of orbitals often changes a share by 10 to 60% of itself, and typically moves a centre by 0.1 eV, or by 0.3 for an early metal's d and 0.7 for a metal's p."}, "notes": ["Our DFT code projects the states on free atoms' orbitals, made orthogonal by Löwdin's method, and our own script averages over energy, so counts and shares are approximate."], "caution": "Some of these results are doubtful; see the notes after them.", "structure": {"cell": {"a": 6.767, "b": 4.15, "c": 22.017, "beta": 92.97}, "sites": [["Ba", "1a", 0, 0, 0], ["Ba", "2n", 0.2729, 0.5, 0.6336], ["Sr", "2m", 0.2134, 0, 0.2885], ["Ca", "1e", 0.5, 0.5, 0], ["Ca", "2m", 0.2442, 0, 0.4618], ["Ca", "2m", 0.3049, 0, 0.8286], ["Ca", "2n", 0.1923, 0.5, 0.1414]], "relaxed_in": "r²SCAN", "starting_structure": "a calculated one from the Alexandria database"}, "values": {"filled_shells": null, "shares_at_the_fermi_level_percent": null}, "ground_state": {"method": "r²SCAN", "program": "our DFT code", "energy_above_hull_meV_per_atom": 85, "magnetic_order": "ferrimagnetic"}, "notes_on_the_results": {"notes": ["A run for this analysis departs from the ground state's: a moment differs by 0.26 μB. So one of the two isn't converged, or they are in different states. For that reason its figures, which follow, don't count as the crystal's values. Filled states per atom, of the shells that this analysis covers, with their centre, and in brackets their mean energies around the 10% and the 90% mark: Ba 5p, 6.0 electrons at −14.46 eV (−14.66 to −14.26). Energies are from the Fermi level, and states are counted down to −17 eV. A shell may have gaps between its marks, and a little weight in a distant band can pull either one far out.", "A run for this analysis departs from the ground state's: a moment differs by 0.26 μB. So one of the two isn't converged, or they are in different states. For that reason its figures, which follow, don't count as the crystal's values. States at the Fermi level, per eV and per atom of each element: Ba 5d 0.986, Sr 4d 0.778 and Ca 3d 0.527. So the states there are 28% Ba 5d, 15% Sr 4d, 35% Ca 3d and 23% in other orbitals. The d shells of Ba, Sr and Ca are wide enough to take in part of their neighbours' states, so their shares can be too high. All the states, of both spins, per eV and atom: 0.885 at the Fermi level. Below it they average 0.974 over 0.3 eV and 0.864 over 1.5 eV, and above it 0.973 and 1.514. Within 1.5 eV of the Fermi level, and averaged over about 0.1 eV, that density is highest (2.02) at the upper end of that range. It is lowest (0.60) at the lower end of that range.", "The remaining notes are on the crystal's structure and ground state.", "DFT often gives a metal weak moments that the real one lacks, so this one's may not be real.", "Relaxing the crystal in its magnetic order failed or led to another order, so its structure is not its own minimum."]}, "run_times": {"this_property": ["Our DFT code, r²SCAN single point with density of states, with its SCF unconverged, 2 runs (24 atoms, 81 k-points, 240-point k-mesh for the density of states, spin-polarised): 4.9 to 5.4 min each on 16 vCPUs (AMD EPYC).", "Our DFT code, r²SCAN single point with density of states, 4 runs (24 atoms, 240-point k-mesh for the density of states, spin-polarised): from 31 min (81 k-points) to 99 min (156 k-points) on 32 vCPUs (Intel Xeon), summing to 4.0 h.", "Together these used 130 vCPU-hours.", "Of these, the runs added for the analysis of the shells (methods run: r²SCAN) used 71 vCPU-hours.", "Of these, the runs added for the analysis of the Fermi level (methods run: r²SCAN) used 58 vCPU-hours.", "A calculation may also rest on runs that weren't added for it."]}}